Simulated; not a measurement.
{"formula": "C12H15ClN4O8", "space_group": "P-1", "property": "Bader charges", "method": {"name": "r²SCAN+rVV10, with Bader's analysis of the density", "program": "our DFT code", "known_error": "In our tests on over 100 crystals, our DFT code's and VASP's mean charges of an element differed by 0.01 e in the median, and by about 0.3 e at most, in perchlorates, where our DFT code's match a calculation with all the electrons."}, "notes": ["Sites are numbered by element in the order of the structure's list, and are given only where an element's atoms differ by 0.05 e or more.", "A Bader charge is not an oxidation state: in a salt it's usually smaller, and in an alloy it also counts how the atoms share the space.", "Our own script averages the atoms' charges, and gives any maximum of the density on a bond between two like atoms of a non-metal or metalloid to those atoms.", "The remaining notes are on the crystal's structure and ground state.", "In a crystal of molecules, the gap in r²SCAN+rVV10 was typically 35 to 45% narrower than by G₀W₀ in our tests."], "structure": {"cell": {"a": 8.071, "b": 9.003, "c": 9.904, "alpha": 94.71, "beta": 94.71, "gamma": 89.18}, "sites": [["C", "2i", 0.0718, 0.3804, 0.2665], ["C", "2i", 0.099, 0.5761, 0.6936], ["C", "2i", 0.1303, 0.859, 0.2073], ["C", "2i", 0.1698, 0.9093, 0.3507], ["C", "2i", 0.2229, 0.9416, 0.1169], ["C", "2i", 0.2321, 0.498, 0.9121], ["C", "2i", 0.2867, 0.0166, 0.3944], ["C", "2i", 0.317, 0.3682, 0.9786], ["C", "2i", 0.3286, 0.3936, 0.6977], ["C", "2i", 0.3398, 0.047, 0.1614], ["C", "2i", 0.3714, 0.0842, 0.3002], ["C", "2i", 0.4095, 0.2689, 0.7733], ["H", "2i", 0.0812, 0.3721, 0.1574], ["H", "2i", 0.1019, 0.2725, 0.3042], ["H", "2i", 0.097, 0.5434, 0.5851], ["H", "2i", 0.0939, 0.3639, 0.7647], ["H", "2i", 0.1235, 0.5363, 0.9642], ["H", "2i", 0.1797, 0.6726, 0.7156], ["H", "2i", 0.2288, 0.2762, 0.9783], ["H", "2i", 0.2877, 0.3547, 0.5938], ["H", "2i", 0.3089, 0.049, 0.5017], ["H", "2i", 0.3172, 0.5912, 0.913], ["H", "2i", 0.3253, 0.1736, 0.7697], ["H", "2i", 0.3608, 0.4048, 0.0829], ["H", "2i", 0.4064, 0.1012, 0.0891], ["H", "2i", 0.412, 0.4875, 0.6972], ["H", "2i", 0.4781, 0.7664, 0.2745], ["O", "2i", 0.0348, 0.7557, 0.1652], ["O", "2i", 0.0363, 0.2319, 0.5739], ["O", "2i", 0.0623, 0.8537, 0.9239], ["O", "2i", 0.1323, 0.887, 0.5759], ["O", "2i", 0.2893, 0.969, 0.8989], ["O", "2i", 0.4585, 0.3177, 0.9111], ["O", "2i", 0.4531, 0.732, 0.7429], ["O", "2i", 0.4801, 0.7696, 0.5322], ["N", "2i", 0.0842, 0.8505, 0.4567], ["N", "2i", 0.1788, 0.4513, 0.7665], ["N", "2i", 0.1899, 0.9186, 0.9706], ["N", "2i", 0.4872, 0.201, 0.3449], ["Cl", "2i", 0.2326, 0.5065, 0.3413]], "relaxed_in": "r²SCAN+rVV10", "starting_structure": "a measured one from the Crystallography Open Database"}, "values": {"mean_charges_e": {"C": 0.32, "H": 0.12, "O": -0.67, "N": -0.02, "Cl": -0.3}, "charges_of_unlike_sites_e": {"C1": 0.11, "C2": 0.28, "C3": 1.05, "C4": 0.28, "C5": 0.26, "C6": 0.26, "C7": 0.04, "C8": 0.5, "C9": 0.25, "C10": 0.05, "C11": 0.3, "C12": 0.49, "H1": 0.08, "H2": 0.11, "H3": 0.08, "H4": 0.53, "H5": 0.06, "H6": 0.13, "H7": 0.05, "H8": 0.09, "H9": 0.16, "H10": 0.09, "H11": 0.06, "H12": 0.07, "H13": 0.18, "H14": 0.1, "H15": 0.06, "O1": -1.21, "O2": -0.52, "O3": -0.5, "O4": -0.49, "O5": -0.5, "O6": -1.11, "O7": -0.51, "O8": -0.51, "N1": 0.33, "N2": -1.09, "N3": 0.35, "N4": 0.32}, "mean_basin_volumes_Å3": {"C": 8.3, "H": 5.2, "O": 15.2, "N": 7.4, "Cl": 28.4}}, "ground_state": {"method": "r²SCAN+rVV10", "program": "our DFT code", "energy_above_hull_meV_per_atom": 480, "magnetic_order": "none"}, "notes_on_the_results": {"notes": ["The remaining notes are on the crystal's structure and ground state.", "Its volume ends 8% smaller than in the measured structure from which it began. The calculation leaves out thermal and zero-point expansion."]}, "run_times": {"this_property": ["Our DFT code, r²SCAN+rVV10 single point with Bader charges (80 atoms, 54 k-points): 42 s on 16 vCPUs (Intel Xeon)."]}}